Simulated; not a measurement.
{"formula": "Sr2Cu2Sn", "space_group": "C2/c", "property": "optical response and colour of a metal", "method": {"name": "r²SCAN", "program": "dft", "known_error": "In our tests on 21 metals, its reflectance near 633 nm missed the measured one by 4 percentage points in the median, but by 19 to 28 in copper, TiN and AuAl₂, and in an earlier test by 38 in VN."}, "notes": ["The spectrum is that of independent particles, without local fields or spin–orbit coupling. The free electrons' damping isn't calculated, but taken as 0.1 eV. The transitions between bands are smeared by 0.1 eV, and their lifetimes, which would smooth peaks and dips, are left out.", "A reflectance is a flat surface's at normal incidence, and the colour is that of its mirror reflection in daylight. They and ε are means over polarisations. The film is free-standing and has that mean ε, and the sunlight is AM1.5G. The sphere is far smaller than the wavelength, and a value for a range is a mean over photon energy.", "r²SCAN puts the filled d bands of Cu too high, so any transitions from them begin too low, in a true metal by some tenths of an eV.", "The lowest plasmon is taken as the first energy at which ε₁ rises through zero with an ε₂ under 2, or under 5 if that zero is sharp. The strongest peak of energy loss can lie far higher. Over 8 eV ε₁ often grazes zero, so the plasmon can be many eV wide, and another zero could have counted. Its energy hasn't been tested against measurement."], "values": {"unscreened_plasma_energy_of_free_electrons_eV": 1.75, "least_unscreened_plasma_energy_over_polarisations_eV": 1.28, "polarisation_of_plasmon_and_onset": "in the direction in which the crystal conducts best", "lowest_plasmon_eV": 11.04, "interband_onset_eV": null, "reflectance_percent": {"450 nm": 48, "550 nm": 56, "633 nm": 58, "650 nm": 58}, "permittivity_at_633_nm": {"ε1": -5.4, "ε2": 16}, "interband_ε2": {"0.5 eV": 37, "0.75 eV": 44, "1 eV": 42, "1.25 eV": 33, "1.5 eV": 24, "2 eV": 16, "3 eV": 7.7, "5 eV": 5.5}, "plasmonic_quality_−ε1/ε2_at_633_nm": 0.33, "colour_CIELAB": {"L*": 79, "a*": -1, "b*": 7, "C*": 7}, "sunlight_absorbed_by_an_opaque_piece_percent": 43, "daylight_through_a_10_nm_film_percent": 32, "width_of_hyperbolic_range_eV": 0.0, "absorption_of_a_small_sphere_in_water_um2_per_um3": {"400 to 700 nm": 25, "700 to 1350 nm": 5.3}, "mean_interband_ε2_from_800_to_2500_nm": 37}, "structure": {"cell": {"a": 10.222, "b": 5.92, "c": 8.477, "beta": 104.07}, "sites": [["Sr", "8f", 0.149, 0.1438, 0.1493], ["Cu", "8f", 0.1433, 0.3581, 0.4971], ["Sn", "4e", 0, 0.6425, 0.25]], "relaxed_in": "r²SCAN", "starting_structure": "a calculated one from the Alexandria database"}, "ground_state": {"method": "r²SCAN", "program": "dft", "energy_above_hull_meV_per_atom": 123, "magnetic_order": "none"}, "notes_on_the_results": {"notes": ["The free electrons' plasma energy is 1.75 eV (2.2 at 34° from a, 1.7 at 48° from c and 1.3 along b). The plasmon is given for light polarised in the direction in which the crystal conducts best. That polarisation's ε₁ first rises through zero at 0.28 eV, but with an ε₂ of 69 that is too damped to count as a plasmon. The lowest zero that is sharp, or has little loss, is the plasmon at 11.04 eV.", "Up to 8 eV, the mean ε₂ of the transitions between bands has a local peak of 45 at 0.8 eV. For light polarised in the direction in which the crystal conducts best, the ε₂ of the transitions between bands is already over 1 at 0.3 eV, the lowest energy that is looked at, so no onset is given. A clear window, in which it stays under 1 just above the plasmon, is looked for only where the plasmon lies under 5 eV.", "At 633 nm, by axis, ε is −13 + 18i at 12° from c, −3.1 + 15i at 26° from a and 0.23 + 16i along b. Depending on the polarisation, the reflectance runs from 50 to 69%, a contrast of 19 points.", "The absorption of a small sphere of it in water has no strong, clear peak between 0.5 and 5 eV, but rises to 96 μm² per μm³ by 5 eV. The sphere's plasmon needs ε₁ near −3.5 and a small ε₂.", "From 3.07 eV to 4.49 eV, ε₁ is negative for one polarisation and positive for another, and that is the widest of several such stretches. But to count as hyperbolic it has to be larger in size than ε₂ in both, and no such range is 0.05 eV wide. Within that stretch it comes nearest at 3.36 eV, where ε is −3.3 + 6.1i along a and 1.5 + 7.0i perpendicular to the ab plane."]}, "run_times": {"this_property": ["r²SCAN single point with independent-particle optics (10 atoms, 240 k-points, 163 bands, k·p interpolation between the k-points): 42 s on 16 vCPUs (AMD EPYC)."]}}